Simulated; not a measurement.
{"formula": "Sr5(BO3)3F", "space_group": "Pnma", "property": "band gap", "method": {"name": "HSE06, without phonons or spin–orbit coupling, but for the values that name the coupling", "program": "dft"}, "notes": ["Coordinates of k are in the reciprocal axes of the conventional cell."], "values": {"band_gap_eV": 5.97, "gap_type": "direct", "valence_top_at": "Γ", "conduction_bottom_at": "Γ", "least_direct_gap_eV": 5.97, "band_gap_with_spin_orbit_eV": 5.97}, "structure": {"cell": {"a": 7.23, "b": 14.07, "c": 9.818}, "sites": [["Sr", "4c", 0.2111, 0.25, 0.0195], ["Sr", "8d", 0.0288, 0.6126, 0.2532], ["Sr", "8d", 0.2483, 0.6199, 0.8741], ["B", "4c", 0.2179, 0.25, 0.6107], ["B", "8d", 0.1994, 0.0387, 0.0615], ["O", "4c", 0.0563, 0.25, 0.5373], ["O", "4c", 0.2153, 0.25, 0.7518], ["O", "4c", 0.3853, 0.25, 0.5447], ["O", "8d", 0.092, 0.0899, 0.1518], ["O", "8d", 0.219, 0.0449, 0.6041], ["O", "8d", 0.2231, 0.0694, 0.9286], ["F", "4c", 0.3656, 0.25, 0.2358]], "relaxed_in": "r²SCAN", "starting_structure": "a measured one from the Crystallography Open Database"}, "ground_state": {"method": "r²SCAN", "program": "dft", "energy_above_hull_meV_per_atom": 3, "band_gap_eV": 4.88, "magnetic_order": "none"}, "notes_on_the_results": {"notes": ["The valence bands are as high at the zone-boundary point k = (0, 0.5, 0), to within 0.01 eV.", "Spin–orbit coupling doesn't change the gap in r²SCAN on this structure, and so is taken not to change HSE06's."], "on_the_method": {"known_error": "In our tests on crystals other than halides to which it gave 4 to 6 eV, HSE06 missed 14 measured band gaps by 0.4 eV on average, nearly always too narrow, and 28 edges of absorption by as much, either way."}}, "run_times": {"this_property": ["HSE06 single point with band energies (72 atoms, 8 k-points, bands at 4 k-points): 77 s on 32 vCPUs (AMD EPYC).", "r²SCAN+SOC single point with band energies (72 atoms, 12 k-points, with a search for the band edges over many further k-points): 98 s on 16 vCPUs (AMD EPYC).", "Together these used 67 vCPU-minutes.", "Of these, the runs added for a study of the band edges with spin–orbit coupling (methods run: r²SCAN+SOC) used 26 vCPU-minutes.", "A calculation may also rest on runs that weren't added for it."]}}